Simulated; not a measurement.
{"formula": "PdSn4S3", "space_group": "Pm", "property": "Mössbauer parameters", "of": {"nucleus": "119Sn"}, "method": {"name": "r²SCAN+rVV10", "program": "dft", "known_error": "In our tests its isomer shifts missed 27 measured ones by 0.12 mm/s on average, and its splittings were typically a quarter off, and too large for tin(II)."}, "notes": ["The parameters are for atoms at rest. Velocities are for the γ ray of 23.87 keV. The splitting has the sign of eQVzz, for the excited level's tabulated quadrupole moment Q of −132 mb (Stone, IAEA, INDC(NDS)-0833, 2021). A site's number counts its element's sites in the structure's order.", "The isomer shift is against CaSnO₃ or SnO₂, from the density at the nucleus by a straight line that is fitted to the measured shifts of 27 sites. How well it ranks similar crystals hasn't been tested.", "Spin–orbit coupling is left out, which can move the gradients at and beside Sn. In our tests it moved some heavy elements' by next to nothing, and Bi's in Bi₂Se₃ by over half."], "values": {"sites": {"Sn1": {"isomer_shift_mm_per_s": 3.14, "quadrupole_splitting_mm_per_s": 1.87, "Vzz_1e21_V_per_m2": -22.5, "asymmetry": 0.06, "Vzz_axis": "towards a neighbouring Pd"}, "Sn2": {"isomer_shift_mm_per_s": 2.83, "quadrupole_splitting_mm_per_s": 1.82, "Vzz_1e21_V_per_m2": -21.9, "asymmetry": 0.06, "Vzz_axis": "towards a neighbouring Pd"}, "Sn3": {"isomer_shift_mm_per_s": 3.5, "quadrupole_splitting_mm_per_s": 0.92, "Vzz_1e21_V_per_m2": -10.9, "asymmetry": 0.36, "Vzz_axis": "at 29° to its shortest bond (to S)"}, "Sn4": {"isomer_shift_mm_per_s": 2.47, "quadrupole_splitting_mm_per_s": -1.26, "Vzz_1e21_V_per_m2": 15.1, "asymmetry": 0.23, "Vzz_axis": "towards a neighbouring S"}}, "mean_isomer_shift_mm_per_s": 2.98}, "structure": {"cell": {"a": 4.097, "b": 3.881, "c": 11.71, "beta": 101.04}, "sites": [["Pd", "1a", 0, 0, 0], ["Sn", "1a", 0.146, 0, 0.2334], ["Sn", "1a", 0.8175, 0, 0.765], ["Sn", "1b", 0.1858, 0.5, 0.4969], ["Sn", "1b", 0.5079, 0.5, 0.0213], ["S", "1a", 0.7698, 0, 0.5434], ["S", "1b", 0.3684, 0.5, 0.7275], ["S", "1b", 0.6097, 0.5, 0.2469]], "relaxed_in": "r²SCAN+rVV10", "starting_structure": "a calculated one from the Open Quantum Materials Database"}, "ground_state": {"method": "r²SCAN+rVV10", "program": "dft", "energy_above_hull_meV_per_atom": 87, "magnetic_order": "none"}, "notes_on_the_results": {"notes": ["By Löwdin's projections, Sn1's valence shell holds 1.74 s and 1.97 p electrons, of which the p orbital along the axis of Vzz holds 0.85 electrons, and the two across it 0.56 each on average; Sn2's valence shell holds 1.66 s and 1.90 p electrons, of which the p orbital along the axis of Vzz holds 0.78 electrons, and the two across it 0.56 each on average; Sn4's valence shell holds 1.63 s and 2.23 p electrons, of which the p orbital along the axis of Vzz holds 0.58 electrons, and the two across it 0.83 each on average. These counts move charge from anions to cations, so they compare only between sites with like neighbours, and to about 0.03 electron. In our tests such counts followed large changes of a gradient, but not always those of about 10%. In a few test crystals an s electron was worth about +3.6 mm/s of shift, and a p electron −0.4."]}, "run_times": {"this_property": ["r²SCAN+rVV10 single point with electric field gradients, 2 runs (8 atoms): 24 s (1,056 k-points) and 47 s (2,244 k-points) on 16 vCPUs (AMD EPYC).", "r²SCAN+rVV10 single point (8 atoms, 480 k-points): 20 s on 16 vCPUs (AMD EPYC).", "Together these used 24 vCPU-minutes."]}}